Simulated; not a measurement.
{"formula": "MgFeB4", "space_group": "Cmmm", "property": "magnetic moments under pressure", "method": {"name": "r²SCAN, from cells of slightly less and more volume with the shape and atoms relaxed, at 0 K", "program": "dft", "known_error": "In our tests of r²SCAN on three strongly magnetic metals, the net moment's fall with pressure was within 12% of the measured one in two of them, but three times too small in YFe₂, and in 29 crystals whose d ln m/d ln V was 1 or more, another meta-GGA found no magnetic order in half, and typically differed by a factor of two in the rest."}, "notes": ["The remaining notes are on the crystal's structure and ground state.", "r²SCAN puts the magnetic metals Cr, Fe and Co too low in energy beside many of their compounds, so one that has been made can seem unstable, most of all where that element is among its competing phases.", "r²SCAN can give a metal moments that are too large, or that the real one lacks, and can choose the wrong order."], "caution": "The crystal's structure or ground state is in some doubt; see the notes after the results.", "structure": {"cell": {"a": 7.062, "b": 9.103, "c": 3.167}, "sites": [["Mg", "4i", 0, 0.1981, 0], ["Fe", "4g", 0.3297, 0, 0], ["B", "4h", 0.1252, 0, 0.5], ["B", "4j", 0, 0.4066, 0.5], ["B", "8q", 0.2248, 0.342, 0.5]], "relaxed_in": "r²SCAN", "starting_structure": "a calculated one, made by putting other elements into a structure from the Materials Project or the Crystallography Open Database and relaxing it with the learned potential PET-OMat"}, "values": {"log_moment_slope_with_log_volume": 1.98, "hydrostatic_bulk_modulus_GPa": 204}, "ground_state": {"method": "r²SCAN", "program": "dft", "energy_above_hull_meV_per_atom": 8, "magnetic_order": "antiferromagnetic"}, "notes_on_the_results": {"notes": ["With 2% less and more volume (steps of 0.02 in ln V), and the shape and atoms relaxed, in the same magnetic order, the pressure changes by +4.25 and −3.91 GPa, which is a bulk modulus of 204 GPa. Each 1% of volume changes a by 0.28%, b by 0.30% and c by 0.42%.", "The integral of the spin density's size, which is 0.22 μB per atom, changes by −3.82% when squeezed and by +4.12% when stretched, so d ln m/d ln V is 1.98.", "The remaining notes are on the crystal's structure and ground state.", "The crystal lies 8 meV per atom above another structure of this formula, one from OQMD in space group Pbam."]}, "run_times": {"this_property": ["r²SCAN relaxation in a fixed cell, 6 runs (24 atoms, 504 k-points, spin-polarised): from 23 s (1 step) to 38 s (4 steps) on 16 vCPUs (AMD EPYC), summing to 3.1 min."]}}